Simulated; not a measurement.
{"formula": "MnCuZnGa", "space_group": "Pmmm", "property": "optical response and colour of a metal", "method": {"name": "r²SCAN", "program": "dft", "known_error": "In our tests on 21 metals, its reflectance near 633 nm missed the measured one by 4 percentage points in the median, but by 19 to 28 in copper, TiN and AuAl₂, and in an earlier test by 38 in VN."}, "notes": ["The spectrum is that of independent particles, without local fields or spin–orbit coupling. The free electrons' damping isn't calculated, but taken as 0.1 eV. The transitions between bands are smeared by 0.1 eV, and their lifetimes, which would smooth peaks and dips, are left out.", "A reflectance is a flat surface's at normal incidence, and the colour is that of its mirror reflection in daylight. They and ε are means over polarisations. The film is free-standing and has that mean ε, and the sunlight is AM1.5G. The sphere is far smaller than the wavelength, and a value for a range is a mean over photon energy.", "r²SCAN puts the filled d bands of Cu too high, so any transitions from them begin too low, in a true metal by some tenths of an eV. These are the figures of the magnetic order that is given, and can change much with that order. The plasma energy and colour can be far off if the moments are false.", "The lowest plasmon is taken as the first energy at which ε₁ rises through zero with an ε₂ under 2, or under 5 if that zero is sharp. The strongest peak of energy loss can lie far higher. Over 8 eV ε₁ often grazes zero, so the plasmon can be many eV wide, and another zero could have counted. Its energy hasn't been tested against measurement.", "The remaining notes are on the crystal's structure and ground state.", "r²SCAN can give a metal moments that are too large, or that the real one lacks, and can choose the wrong order."], "values": {"unscreened_plasma_energy_of_free_electrons_eV": 4.73, "least_unscreened_plasma_energy_over_polarisations_eV": 4.31, "polarisation_of_plasmon_and_onset": "along c", "lowest_plasmon_eV": 14.95, "interband_onset_eV": null, "reflectance_percent": {"450 nm": 55, "550 nm": 59, "633 nm": 61, "650 nm": 61}, "permittivity_at_633_nm": {"ε1": -4.1, "ε2": 25}, "interband_ε2": {"0.5 eV": 18, "0.75 eV": 23, "1 eV": 38, "1.25 eV": 51, "1.5 eV": 38, "2 eV": 25, "3 eV": 17, "5 eV": 7.6}, "plasmonic_quality_−ε1/ε2_at_633_nm": 0.16, "colour_CIELAB": {"L*": 81, "a*": 1, "b*": 4, "C*": 4}, "sunlight_absorbed_by_an_opaque_piece_percent": 38, "daylight_through_a_10_nm_film_percent": 20, "width_of_hyperbolic_range_eV": 0.0, "absorption_of_a_small_sphere_in_water_um2_per_um3": {"400 to 700 nm": 13, "700 to 1350 nm": 3.6}, "mean_interband_ε2_from_800_to_2500_nm": 36}, "structure": {"cell": {"a": 3.697, "b": 3.756, "c": 3.865}, "sites": [["Mn", "1a", 0, 0, 0], ["Cu", "1g", 0, 0.5, 0.5], ["Zn", "1d", 0.5, 0, 0.5], ["Ga", "1f", 0.5, 0.5, 0]], "relaxed_in": "r²SCAN", "starting_structure": "a calculated one from the Alexandria database"}, "ground_state": {"method": "r²SCAN", "program": "dft", "energy_above_hull_meV_per_atom": 32, "magnetic_order": "antiferromagnetic"}, "notes_on_the_results": {"notes": ["The free electrons' plasma energy is 4.73 eV (4.5 along a, 4.3 along b and 5.3 along c). The plasmon is given for light polarised along c, where the crystal conducts best. That polarisation's ε₁ first rises through zero at 0.76 eV, but with an ε₂ of 22 that is too damped to count as a plasmon. The lowest zero that is sharp, or has little loss, is the plasmon at 14.95 eV.", "Up to 8 eV, the mean ε₂ of the transitions between bands has a local peak of 51 at 1.2 eV. For light polarised along c, the ε₂ of the transitions between bands is already over 1 at 0.3 eV, the lowest energy that is looked at, so no onset is given. A clear window, in which it stays under 1 just above the plasmon, is looked for only where the plasmon lies under 5 eV.", "At 633 nm, depending on the polarisation, it reflects 58% along a, 61% along b and 63% along c, a contrast of 4 points by the unrounded values.", "The absorption of a small sphere of it in water has no strong, clear peak between 0.5 and 5 eV, but rises to 71 μm² per μm³ by 5 eV. The sphere's plasmon needs ε₁ near −3.5 and a small ε₂.", "From 1.23 eV to 1.49 eV, ε₁ is negative for one polarisation and positive for another, and that is the widest of several such stretches. But to count as hyperbolic it has to be larger in size than ε₂ in both, and no such range is 0.05 eV wide. Within that stretch it comes nearest at 1.35 eV, where ε is −14 + 58i along a, 12 + 46i along b and −5.3 + 41i along c."]}, "run_times": {"this_property": ["r²SCAN single point with independent-particle optics (8 atoms, 800 k-points, 200-point k-mesh for the optics, 105 bands, k·p interpolation between the k-points, spin-polarised): 47 s on 16 vCPUs (AMD EPYC)."]}}